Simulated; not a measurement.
{"formula": "Mg2Ag2Au5", "space_group": "P-1", "property": "orbital make-up of the electronic states", "method": {"name": "r²SCAN, with Löwdin's projections of the states", "program": "our DFT code", "known_error": "In our tests on 61 crystals, our DFT code and VASP agreed within 0.05 eV on a centre and 1 point on a share nine times in ten, but another choice of orbitals often changes a share by 10 to 60% of itself, and typically moves a centre by 0.1 eV, or by 0.3 for an early metal's d and 0.7 for a metal's p."}, "notes": ["Our DFT code projects the states on free atoms' orbitals, made orthogonal by Löwdin's method, and our own script averages over energy, so counts and shares are approximate.", "A shell's centre is the mean energy of the middle 80% of its filled states, over all its element's atoms, and its marks are the means around their 10% and 90% points. Its count includes its share of the bonds, so a formally empty shell has one too.", "Energies are from the Fermi level, and states are counted down to −12 eV. A shell may have gaps between its marks, so its centre is a mean and needn't be a level. Weight in a distant band can pull a mark far out, and the centre too.", "Densities of states are of both spins, and are converged to about 5%, except beside narrow peaks and in dips. Those at the Fermi level are averaged over about 0.1 eV, so beside a steep edge they take in its tail.", "These states are calculated without spin–orbit coupling, which would split Au 5d."], "caution": "Some of these results are doubtful; see the notes after them.", "values": {"filled_shells": {"Ag 4d": {"electrons_per_atom": 9.9, "centre_eV": -4.98, "lower_mark_eV": -6.4, "upper_mark_eV": -3.4}, "Au 5d": {"electrons_per_atom": 9.8, "centre_eV": -4.66, "lower_mark_eV": -6.4, "upper_mark_eV": -3.0}}, "states_at_the_fermi_level_per_eV_per_atom": 0.26, "mean_states_per_eV_per_atom_in_ranges_from_the_fermi_level": {"−1.5 to 0 eV": 0.27, "−0.3 to 0 eV": 0.26, "0 to 0.3 eV": 0.26, "0 to 1.5 eV": 0.26}, "shares_at_the_fermi_level_percent": {"Au 5d": 14, "Ag 4d": 3, "the rest": 83}, "states_at_the_fermi_level_per_eV_per_atom_of_its_element": {"Ag 4d": 0.034, "Au 5d": 0.068}}, "structure": {"cell": {"a": 4.996, "b": 5.064, "c": 6.528, "alpha": 74.79, "beta": 82.95, "gamma": 80.38}, "sites": [["Mg", "2i", 0.1269, 0.5558, 0.7682], ["Ag", "2i", 0.2274, 0.1065, 0.5567], ["Au", "1a", 0, 0, 0], ["Au", "2i", 0.3209, 0.6634, 0.338], ["Au", "2i", 0.424, 0.2317, 0.1098]], "relaxed_in": "r²SCAN", "starting_structure": "a calculated one from the Alexandria database"}, "ground_state": {"method": "r²SCAN", "program": "our DFT code", "energy_above_hull_meV_per_atom": 44, "magnetic_order": "none"}, "notes_on_the_results": {"notes": ["Within 1.5 eV of the Fermi level the density of states, per eV and atom and averaged over about 0.1 eV, is highest (0.28) at −1.05 eV. Within 1.5 eV of the Fermi level it is lowest (0.25) at the upper end of that range.", "The rest of the states lies in shells that aren't named, such as most elements' outer s, or in no orbital, as between the atoms. At the Fermi level it is so large that the named shells are a poor description. Most metals' empty p shells aren't projected on, so their neighbours' counts and shares take in part of that weight."]}, "run_times": {"this_property": ["Our DFT code, r²SCAN single point with density of states (9 atoms, 336 k-points, 2,156-point k-mesh for the density of states): 54 s on 16 vCPUs (AMD EPYC)."]}}